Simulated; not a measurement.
{"formula": "Ni3Nb(PO4)4", "space_group": "Pm", "property": "electric field gradients and quadrupole couplings", "method": {"name": "r²SCAN+U (U = 2.4 eV on Ni)", "program": "our DFT code", "known_error": "In our tests on 74 crystals, none a known magnet or with a U, 83 quadrupole couplings lay typically 10% from the measured ones, but small ones can be far off, and in four salts with nearly degenerate d orbitals Fe's Mössbauer splittings were mostly 1.6 to 3 times too large."}, "notes": ["The gradients are for atoms at rest. Vzz is the tensor's principal value of largest size. A coupling is the size of eQVzz/h, for the isotope's tabulated quadrupole moment Q (Stone, IAEA, INDC(NDS)-0833, 2021). A site's number counts its element's sites in the structure's order.", "The gradients are those of the magnetic state, whose order, uneven filling of the orbitals or slight distortion can give a site a gradient or an asymmetry that the structure's symmetry forbids. Where it makes a site's atoms differ, the largest is given. An NQR line leaves out the hyperfine field of that order, which would split it.", "The remaining notes are on the crystal's structure and ground state.", "r²SCAN+U can choose the wrong magnetic order, or give one to a crystal that really has none."], "caution": "Some of these results are doubtful; see the notes after them.", "structure": {"cell": {"a": 4.826, "b": 5.787, "c": 9.839, "beta": 91.24}, "sites": [["Ni", "1a", 0, 0, 0], ["Ni", "1a", 0.3898, 0, 0.4896], ["Ni", "1b", 0.5045, 0.5, 0.0378], ["Nb", "1b", 0.9012, 0.5, 0.5445], ["P", "1a", 0.563, 0, 0.1739], ["P", "1a", 0.8659, 0, 0.6822], ["P", "1b", 0.0481, 0.5, 0.8724], ["P", "1b", 0.3146, 0.5, 0.3519], ["O", "1a", 0.1698, 0, 0.6545], ["O", "1a", 0.2474, 0, 0.1562], ["O", "1a", 0.6142, 0, 0.3279], ["O", "1a", 0.7816, 0, 0.8265], ["O", "1b", 0.1034, 0.5, 0.7107], ["O", "1b", 0.2713, 0.5, 0.2043], ["O", "1b", 0.6199, 0.5, 0.3999], ["O", "1b", 0.7397, 0.5, 0.8774], ["O", "2c", 0.1668, 0.2985, 0.4315], ["O", "2c", 0.2029, 0.2915, 0.9346], ["O", "2c", 0.708, 0.2075, 0.1041], ["O", "2c", 0.7186, 0.2085, 0.6002]], "relaxed_in": "r²SCAN+U (U = 2.4 eV on Ni)", "starting_structure": "a calculated one from the Alexandria database"}, "values": {"sites": {"Ni1": {"Vzz_1e21_V_per_m2": -2.85, "asymmetry": 0.45, "isotope": "61Ni", "quadrupole_coupling_size_MHz": 11.2, "highest_NQR_line_MHz": 5.77}, "Ni2": {"Vzz_1e21_V_per_m2": -10.9, "asymmetry": 0.07, "isotope": "61Ni", "quadrupole_coupling_size_MHz": 42.6, "highest_NQR_line_MHz": 21.3}, "Ni3": {"Vzz_1e21_V_per_m2": -5.75, "asymmetry": 0.07, "isotope": "61Ni", "quadrupole_coupling_size_MHz": 22.5, "highest_NQR_line_MHz": 11.3}, "Nb": {"Vzz_1e21_V_per_m2": 13.3, "asymmetry": 0.61, "Vzz_axis": "at 89° to its shortest bond (to O)", "isotope": "93Nb", "quadrupole_coupling_size_MHz": 103, "highest_NQR_line_MHz": 16.6}, "P1": {"Vzz_1e21_V_per_m2": -1.05, "asymmetry": 0.76}, "P2": {"Vzz_1e21_V_per_m2": -5.99, "asymmetry": 0.52}, "P3": {"Vzz_1e21_V_per_m2": 5.33, "asymmetry": 0.62}, "P4": {"Vzz_1e21_V_per_m2": -5.71, "asymmetry": 0.19}, "O1": {"Vzz_1e21_V_per_m2": 9.81, "asymmetry": 0.13, "isotope": "17O", "quadrupole_coupling_size_MHz": 6.07, "highest_NQR_line_MHz": 1.81}, "O2": {"Vzz_1e21_V_per_m2": -9.19, "asymmetry": 0.94, "isotope": "17O", "quadrupole_coupling_size_MHz": 5.69, "highest_NQR_line_MHz": 1.52}, "O3": {"Vzz_1e21_V_per_m2": 8.82, "asymmetry": 0.77, "isotope": "17O", "quadrupole_coupling_size_MHz": 5.46, "highest_NQR_line_MHz": 1.5}, "O4": {"Vzz_1e21_V_per_m2": 9.56, "asymmetry": 0.25, "isotope": "17O", "quadrupole_coupling_size_MHz": 5.91, "highest_NQR_line_MHz": 1.75}, "O5": {"Vzz_1e21_V_per_m2": 7.22, "asymmetry": 0.14, "isotope": "17O", "quadrupole_coupling_size_MHz": 4.47, "highest_NQR_line_MHz": 1.34}, "O6": {"Vzz_1e21_V_per_m2": 8.72, "asymmetry": 0.11, "isotope": "17O", "quadrupole_coupling_size_MHz": 5.4, "highest_NQR_line_MHz": 1.62}, "O7": {"Vzz_1e21_V_per_m2": 8.69, "asymmetry": 0.24, "isotope": "17O", "quadrupole_coupling_size_MHz": 5.38, "highest_NQR_line_MHz": 1.59}, "O8": {"Vzz_1e21_V_per_m2": 8.5, "asymmetry": 0.25, "isotope": "17O", "quadrupole_coupling_size_MHz": 5.26, "highest_NQR_line_MHz": 1.56}, "O9": {"Vzz_1e21_V_per_m2": -7.12, "asymmetry": 0.82, "isotope": "17O", "quadrupole_coupling_size_MHz": 4.41, "highest_NQR_line_MHz": 1.2}, "O10": {"Vzz_1e21_V_per_m2": -9.36, "asymmetry": 0.59, "isotope": "17O", "quadrupole_coupling_size_MHz": 5.79, "highest_NQR_line_MHz": 1.64}, "O11": {"Vzz_1e21_V_per_m2": -9.07, "asymmetry": 0.58, "isotope": "17O", "quadrupole_coupling_size_MHz": 5.62, "highest_NQR_line_MHz": 1.59}, "O12": {"Vzz_1e21_V_per_m2": 7.79, "asymmetry": 0.66, "isotope": "17O", "quadrupole_coupling_size_MHz": 4.82, "highest_NQR_line_MHz": 1.35}}}, "ground_state": {"method": "r²SCAN+U", "program": "our DFT code", "energy_above_hull_meV_per_atom": 102, "magnetic_order": "ferromagnetic", "kind_of_order_is_decided_in_this_method": false}, "notes_on_the_results": {"notes": ["By Löwdin's projections, Nb's d orbitals hold 2.92 electrons, and dxy + dx²−y² − (dxz + dyz)/2 − dz² is +0.05, with z along the axis of Vzz. These counts move charge from anions to cations, so they compare only between sites with like neighbours, and to about 0.03 electron. A positive imbalance makes Vzz more positive, but uneven p orbitals, which aren't counted, often outweigh it.", "The gradient at Ni1, Ni2 and Ni3 is less sure than the known error says. In our repeats of gradients over 0.3 × 10²¹ V/m² that passed our other checks, our DFT code's and VASP's sizes differed by over a quarter at 17 of 48 sites of Ni and 12 of 44 of Ir, against 4% of all others.", "At Ni1, Ni2, Ni3, P1, P2, P3, P4, O1, O2, O3, O4, O5, O6, O7, O8, O9, O10, O11 and O12, a coarser mesh of k-points may change the gradient by up to a quarter, or by 0.04 × 10²¹ V/m² where it is small.", "Where the asymmetry is near 1, Vzz's sign and axis say little.", "The remaining notes are on the crystal's structure and ground state.", "The magnetic order is undecided, since the lowest states are too close to rank with confidence.", "The electrons with a U may settle in several states, and this is the lowest that a search found in this cell.", "The ground state's Fermi level lies about 0.3 eV below a gap of about 1.8 eV, with 1 hole between them for every 24 atoms. A functional without exact exchange, or a high symmetry, can spread out a carrier that the real crystal traps.", "The crystal comes out as a metal with its U, which suits insulators: a U favours moments, and an order of charges or orbitals that would open a gap can be missed."]}, "run_times": {"this_property": ["Our DFT code, r²SCAN+U single point with electric field gradients, 2 runs (24 atoms, spin-polarised): 2.8 min (336 k-points) and 4.9 min (700 k-points) on 16 vCPUs (AMD EPYC).", "Our DFT code, r²SCAN+U single point (24 atoms, 384 k-points, spin-polarised): 3.6 min on 16 vCPUs (AMD EPYC).", "Together these used 3.0 vCPU-hours."]}}